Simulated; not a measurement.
{"compound": "Mo(iPr-amd)(C5Me5)(C3H9NSi)", "formula": "C21H41MoN3Si", "g_per_mol": 459.6, "ligands_with_charges_guessed_from_their_bond_lengths": {"iPr-amd": "CC(C)N=C(C)[N-]C(C)C, bound by 2 N", "C5Me5": "Cc1c(C)c(C)[c-](C)c1C, bound by 5 C", "C3H9NSi": "C[Si](C)(C)[N-2], bound by 1 N"}, "crystal": "The start is a measured structure (at 150 K, Yonke et al., 2014, doi:10.1021/om500532s; COD 4083750). As it's used here, it's in P2_1/c and is made of molecules, with 8 C21H41MoN3Si in a primitive cell.", "method": "Plane-wave PAW DFT in VASP 6.6.1, at 520 eV, without spin–orbit coupling. rev-vdW-DF2 relaxed the crystal, with its cell and in its starting symmetry unless a mode at Γ proved clearly unstable, and the free molecule. r²SCAN-D4, r²SCAN+rVV10 and, in all but the dearest crystals, PBE0-D4 are single points on those structures. The compound is taken to stay this crystal and to evaporate whole: melting, other crystal forms, the loss of a ligand and decomposition weren't calculated, so a value doesn't show that it can be sublimed. Each molecule is in a cube that keeps it over 9 Å from its images, with a dipole correction. The crystal's k-mesh is 1×1×1 for its energies, in a primitive cell of 17.1×17.3×17.8 Å, and repeats over at least 10.5 Å for its relaxation. PBE0's exact exchange is cut off at 7 Å in both phases. No larger or smaller molecule was tried in the vapour. Its vibrations weren't calculated, so it has no vapour pressure, and the crystal's stability is untested.", "known_errors": ["In a check against measurements, rev-vdW-DF2 met our marks for enthalpies and temperatures, but missed our mark for changes between like compounds. They're mostly halides, carbonyls, cyclopentadienyls and β-diketonates, with no amide or alkoxide. Some vibrations, single points and gases' shapes were redone after its first scores.", "On 69 measured crystals the enthalpy's mean error was 13% in rev-vdW-DF2, 13% in r²SCAN-D4, 19% in r²SCAN+rVV10 and 11% in PBE0-D4, with biases of +8%, +3%, +17% and +3%. Part of that is the measurements', as two of one compound differ by 13% on average, in the 39 that have several. In rev-vdW-DF2 the change between 92 like pairs was off by 14 kJ/mol (81% of its mean size), with the right sign in 40 of the 53 changes of 10 kJ/mol or more.", "On 29, the kelvins at which a measured pressure is reached were off by 8%, 12%, 8% and 12%, in that order of methods, and the pressures by a mean 1.0, 1.6, 1.0 and 1.7 powers of ten. For the 16 metal-organics, hypothetical packings included, log10 of the calculated pressure over the measured one averaged +1.2, +1.9, +0.1 and +2.4, and 9 M(acac)3's entropies of sublimation were 12 to 20% too high, which r²SCAN+rVV10's high enthalpies offset.", "Hypothetical packings were off by 24% in 25 enthalpies and 15% in 6 temperatures, in rev-vdW-DF2. The worst temperature, ZrBr4's, was off by -44%.", "A second DFT program, our DFT code, repeated 44 early crystals' static energies on the same structures. It differed by a mean 1.5% in r²SCAN+rVV10, but was always lower in rev-vdW-DF2: by 4 to 7% for compounds with carbon, and by up to 18% for halides.", "In small crystals, 680 eV (six tested) or finer grids (five) moved the static energies by 0.6% at most. Another 3 Å on the least vacuum and the mesh's least repeat (eleven) moved them by up to 0.3%, or 2% in SbI3. A larger cell for the vibrations moved six crystals' entropies by up to 1.6%, and their lowest optical modes by up to 7%, but in 39 whose first cell had forces of over 0.04 eV/Å it moved the entropy by up to 6%, and in 17 of those a low mode by 10 to 58%. ", "For a random 30 early molecules of over 35 atoms, a longer search of the gas's shapes, from another seed, gained at most 0.6 kJ/mol (0.3% of the static energy). "], "spin": {"net_unpaired_electrons": "0", "about": "The lowest that was found in r²SCAN, for the molecule in its starting shape. It's held in both phases, with the crystal's molecules parallel.", "others_in_kJ_per_mol_above_it": {"2": 142}}, "sublimation": [{"change": "Mo(iPr-amd)(C5Me5)(C3H9NSi), crystal → Mo(iPr-amd)(C5Me5)(C3H9NSi), gas", "static_energy_kJ_per_mol": {"rev-vdW-DF2": 138.7, "r²SCAN-D4": 122.1, "r²SCAN+rVV10": 142.2, "PBE0-D4": 115.2, "range": "27.0 kJ/mol, 21% of their mean size"}, "enthalpy_at_298_K_kJ_per_mol_guessed_as_2RT_less": {"rev-vdW-DF2": 133.7, "r²SCAN-D4": 117.1, "r²SCAN+rVV10": 137.3, "PBE0-D4": 110.2, "range": "27.1 kJ/mol, 22% of their mean size"}}], "parts_of_the_first_static_energy_kJ_per_mol": {"parting_the_rigid_molecules_in_rev-vdW-DF2": 142.5, "their_relaxing_in_the_gas_in_rev-vdW-DF2": -3.8, "the_D4_term_of_r²SCAN-D4": 85.2, "the_D4_term_of_PBE0-D4": 133.3}, "in_rev-vdW-DF2": {"mean_bonds_Å": {"measured": {"Mo–N": 2.015, "Mo–C": 2.366}, "relaxed_crystal": {"Mo–N": 2.018, "Mo–C": 2.37}, "gas": {"Mo–N": 2.02, "Mo–C": 2.366}}, "crystal": {"density_g_per_cm3": 1.284, "short_contacts_between_molecules_Å": {"H···H": 2.04, "C···C": 3.29, "C···H": 2.75}, "space_group": "P2_1/c", "hall_symbol": "-P 2ybc", "cell_Å_and_degrees": [17.297, 17.134, 17.803, 90.0, 115.668, 90.0], "fractional_sites": "Mo 0.0493 0.1757 0.8027; Mo 0.4424 0.5349 0.1975; Si 0.2127 0.0861 0.9745; Si 0.2727 0.6274 0.0335; N 0.1304 0.1265 0.8868; N 0.0091 0.0981 0.6981; N 0.9338 0.1100 0.7707; N 0.3588 0.5848 0.1164; N 0.4771 0.6055 0.3072; N 0.5537 0.6081 0.2352; C 0.0929 0.1095 0.6176; C 0.1253 0.0027 0.7242; C 0.8606 0.1484 0.8563; C 0.9432 0.0235 0.8859; C 0.9162 0.9834 0.6927; C 0.1746 0.3100 0.9166; C 0.1682 0.2960 0.7360; C 0.9834 0.3208 0.8968; C 0.9691 0.2828 0.6043; C 0.8570 0.2939 0.7017; C 0.0551 0.0538 0.6597; C 0.8878 0.0807 0.8175; C 0.2003 0.9767 0.9699; C 0.2065 0.1268 0.0699; C 0.3205 0.1116 0.9789; C 0.9521 0.0637 0.7199; C 0.0959 0.2938 0.8381; C 0.0932 0.2846 0.7558; C 0.0084 0.2954 0.8298; C 0.0037 0.2872 0.6973; C 0.9530 0.2932 0.7412; C 0.3866 0.5771 0.3788; C 0.3658 0.7015 0.2982; C 0.6383 0.5867 0.1562; C 0.5373 0.7006 0.1220; C 0.5664 0.7262 0.3235; C 0.3377 0.3948 0.2613; C 0.5368 0.4204 0.3888; C 0.3248 0.3994 0.0773; C 0.6433 0.4250 0.2861; C 0.5131 0.4050 0.0909; C 0.4314 0.6403 0.3518; C 0.5982 0.6470 0.1917; C 0.2761 0.7359 0.0509; C 0.1699 0.5846 0.0272; C 0.2796 0.6070 0.9326; C 0.5331 0.6467 0.2895; C 0.4088 0.4177 0.2392; C 0.4992 0.4191 0.2955; C 0.4037 0.4162 0.1555; C 0.5474 0.4217 0.2489; C 0.4899 0.4222 0.1610; H 0.0426 0.1461 0.5715; H 0.1244 0.0765 0.5856; H 0.1405 0.1477 0.6646; H 0.1704 0.0400 0.7746; H 0.1612 0.9709 0.6956; H 0.0982 0.9596 0.7522; H 0.9179 0.1795 0.9006; H 0.8252 0.1262 0.8905; H 0.8193 0.1900 0.8087; H 0.9610 0.9715 0.8604; H 0.9088 0.0039 0.9221; H 0.0027 0.0532 0.9284; H 0.8549 0.9760 0.6964; H 0.9606 0.9380 0.7317; H 0.9059 0.9730 0.6281; H 0.2309 0.2789 0.9179; H 0.1663 0.2919 0.9720; H 0.1901 0.3729 0.9232; H 0.1576 0.2695 0.6761; H 0.2270 0.2700 0.7844; H 0.1812 0.3588 0.7320; H 0.9159 0.3073 0.8808; H 0.9918 0.3846 0.9077; H 0.0228 0.2920 0.9565; H 0.9338 0.2280 0.5793; H 0.9242 0.3313 0.5746; H 0.0207 0.2866 0.5839; H 0.8315 0.3286 0.6437; H 0.8319 0.3194 0.7434; H 0.8302 0.2345 0.6854; H 0.0085 0.0156 0.6107; H 0.8290 0.0502 0.7735; H 0.1374 0.9595 0.9663; H 0.2507 0.9485 0.0251; H 0.2049 0.9540 0.9141; H 0.2184 0.1903 0.0741; H 0.2546 0.0999 0.1276; H 0.1426 0.1175 0.0678; H 0.3307 0.0813 0.9293; H 0.3724 0.0939 0.0393; H 0.3265 0.1749 0.9713; H 0.3385 0.5473 0.3235; H 0.3538 0.6034 0.4137; H 0.4325 0.5334 0.4190; H 0.3960 0.7489 0.2785; H 0.3329 0.7277 0.3331; H 0.3175 0.6731 0.2417; H 0.6855 0.5502 0.2057; H 0.6709 0.6160 0.1227; H 0.5878 0.5486 0.1123; H 0.4847 0.6657 0.0757; H 0.5719 0.7302 0.0905; H 0.5090 0.7458 0.1464; H 0.6339 0.7321 0.3347; H 0.5619 0.7369 0.3823; H 0.5299 0.7725 0.2793; H 0.2756 0.4179 0.2162; H 0.3485 0.4164 0.3231; H 0.3314 0.3304 0.2623; H 0.5933 0.3819 0.4161; H 0.4902 0.4006 0.4116; H 0.5582 0.4795 0.4141; H 0.3184 0.3362 0.0635; H 0.3264 0.4292 0.0232; H 0.2665 0.4184 0.0823; H 0.6682 0.4821 0.3155; H 0.6674 0.4146 0.2390; H 0.6714 0.3800 0.3348; H 0.5771 0.4272 0.1034; H 0.4671 0.4310 0.0319; H 0.5138 0.3412 0.0803; H 0.4791 0.6692 0.4089; H 0.6505 0.6830 0.2375; H 0.2688 0.7500 0.1079; H 0.2250 0.7663 0.9982; H 0.3384 0.7593 0.0582; H 0.1687 0.5210 0.0174; H 0.1136 0.6100 0.9749; H 0.1631 0.5949 0.0852; H 0.3313 0.6413 0.9282; H 0.2188 0.6224 0.8788; H 0.2926 0.5447 0.9272"}, "gas": {"Mo(iPr-amd)(C5Me5)(C3H9NSi)": {"search": "The learned potential OrbMol-v2 relaxed 40 shaken starts, with any groups turned, and no other isomer tried. DFT relaxed the shape that it has in the crystal's start, and the potential's lowest. They ended within 0.3 kJ/mol.", "ligand_atoms_at_bonding_distance": "Mo has 5 C and 3 N", "dipole_D": 2.23, "structure_Å": "Mo 0.157 0.230 0.086; Si -2.143 -1.883 1.663; N -0.998 -0.863 0.845; N 1.189 -0.949 -1.386; N -0.476 0.383 -1.962; C 3.307 -2.035 -0.757; C 1.138 -3.294 -0.596; C -2.109 2.177 -2.344; C -2.873 -0.206 -2.188; C -0.070 -1.616 -3.457; C -0.048 1.298 3.137; C 2.837 0.253 2.302; C -1.005 3.400 0.952; C 3.492 1.494 -0.627; C 1.187 3.361 -1.441; C 1.919 -2.219 -1.362; C -1.736 0.726 -2.626; C -2.753 -3.223 0.489; C -3.602 -0.839 2.232; C -1.312 -2.688 3.147; C 0.221 -0.716 -2.283; C 0.595 1.508 1.798; C 1.891 0.983 1.395; C 0.121 2.425 0.773; C 2.235 1.662 0.167; C 1.182 2.518 -0.204; H 3.898 -1.307 -1.330; H 3.848 -2.993 -0.746; H 3.216 -1.676 0.279; H 0.990 -2.969 0.446; H 1.686 -4.250 -0.599; H 0.144 -3.463 -1.038; H -2.255 2.318 -1.264; H -3.047 2.435 -2.861; H -1.323 2.864 -2.685; H -2.648 -1.259 -2.415; H -3.815 0.062 -2.693; H -3.016 -0.117 -1.099; H -0.753 -1.142 -4.171; H -0.526 -2.561 -3.120; H 0.862 -1.871 -3.982; H 0.189 0.304 3.545; H -1.143 1.379 3.075; H 0.304 2.052 3.865; H 3.641 -0.246 1.743; H 2.322 -0.516 2.897; H 3.319 0.953 3.011; H -1.336 3.826 -0.005; H -0.692 4.243 1.597; H -1.880 2.931 1.427; H 3.286 1.108 -1.640; H 4.005 2.464 -0.745; H 4.194 0.804 -0.141; H 2.091 3.993 -1.473; H 0.315 4.026 -1.483; H 1.187 2.744 -2.356; H 2.052 -2.564 -2.406; H -1.593 0.624 -3.720; H -3.220 -2.785 -0.407; H -3.504 -3.862 0.984; H -1.925 -3.870 0.161; H -3.276 -0.059 2.938; H -4.363 -1.457 2.736; H -4.083 -0.338 1.377; H -0.434 -3.275 2.833; H -2.004 -3.367 3.672; H -0.970 -1.929 3.869"}}}, "run_times": ["r²SCAN single point on a molecule, to choose its spin, in VASP, 2 runs (67 atoms): 61 to 113 s each on 32 vCPUs (Intel Xeon).", "rev-vdW-DF2 relaxation of a crystal and its cell in VASP, 2 runs (536 atoms): 5,280 to 10,998 s each on 32 vCPUs (AMD EPYC).", "single points on a crystal, up to r²SCAN+rVV10, in VASP (536 atoms): 3,228 s on 32 vCPUs (AMD EPYC).", "single points on a crystal, up to PBE0, in VASP (536 atoms): 10,840 s on 32 vCPUs (AMD EPYC).", "rev-vdW-DF2 single point on a molecule in its crystal's shape, in VASP, 2 runs (67 atoms): 116 to 134 s each on 32 vCPUs (AMD EPYC).", "a search of a molecule's shapes, with the learned potential OrbMol-v2 (67 atoms): 475 s on 8 vCPUs (AMD EPYC).", "rev-vdW-DF2 relaxation of a molecule in VASP, 2 runs (67 atoms): 912 to 1,097 s each on 32 vCPUs (AMD EPYC).", "single points on a molecule, up to r²SCAN+rVV10, in VASP (67 atoms): 655 s on 32 vCPUs (Intel Xeon).", "single points on a molecule, up to PBE0, in VASP (67 atoms): 310 s on 32 vCPUs (AMD EPYC)."]}